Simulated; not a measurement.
{"formula": "BaAgVTe3", "space_group": "P2_1/m", "property": "Bader charges", "method": {"name": "r²SCAN+rVV10, with Bader's analysis of the density", "program": "our DFT code", "known_error": "In our tests on over 100 crystals, our DFT code's and VASP's mean charges of an element differed by 0.01 e in the median, and by about 0.3 e at most, in perchlorates, where our DFT code's match a calculation with all the electrons."}, "notes": ["Sites are numbered by element in the order of the structure's list, and are given only where an element's atoms differ by 0.05 e or more.", "A Bader charge is not an oxidation state: in a salt it's usually smaller, and in an alloy it also counts how the atoms share the space.", "Our own script averages the atoms' charges, and gives any maximum of the density on a bond between two like atoms of a non-metal or metalloid to those atoms.", "Electrons between the atoms, as in an electride, count as an atom's unless the density has a maximum there.", "The values leave out spin–orbit coupling.", "The remaining notes are on the crystal's structure and ground state.", "r²SCAN+rVV10 can give a metal moments that are too large, or that the real one lacks, and can choose the wrong order."], "caution": "The crystal's structure or ground state is in some doubt; see the notes after the results.", "values": {"mean_charges_e": {"Ag": 0.06, "Ba": 1.38, "V": 1.2, "Te": -0.88}, "charges_of_unlike_sites_e": {"Te1": -0.95, "Te2": -0.93, "Te3": -0.76}, "mean_basin_volumes_Å3": {"Ag": 20.3, "Ba": 27.7, "V": 12.8, "Te": 37.6}}, "structure": {"cell": {"a": 8.356, "b": 4.368, "c": 9.967, "beta": 107.31}, "sites": [["Ag", "2e", 0.0782, 0.25, 0.0889], ["Ba", "2e", 0.2344, 0.25, 0.7666], ["V", "2e", 0.6907, 0.25, 0.6533], ["Te", "2e", 0.0997, 0.25, 0.3726], ["Te", "2e", 0.5346, 0.25, 0.3676], ["Te", "2e", 0.7199, 0.25, 0.9443]], "relaxed_in": "r²SCAN+rVV10", "starting_structure": "a calculated one from the Open Quantum Materials Database"}, "ground_state": {"method": "r²SCAN+rVV10", "program": "our DFT code", "energy_above_hull_meV_per_atom": 51, "magnetic_order": "ferromagnetic", "kind_of_order_is_decided_in_this_method": false}, "notes_on_the_results": {"notes": ["The remaining notes are on the crystal's structure and ground state.", "The magnetic order is undecided, since the lowest states are too close to rank with confidence.", "Spin–orbit coupling takes the ground state's density of states at the Fermi level from 0.34 to 0.40 per eV per atom."]}, "run_times": {"this_property": ["Our DFT code, r²SCAN+rVV10 single point with Bader charges (12 atoms, 280 k-points, spin-polarised): 1.8 min on 16 vCPUs (AMD EPYC)."]}}